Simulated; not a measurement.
{"what": "The passage of one Pd atom through graphene with a single C vacancy whose 3 rim atoms are replaced by N.", "series": ["Metals through graphene with a single C vacancy whose 3 rim atoms are replaced by N (the metal changes)", "Pd through openings in graphene (the opening changes)"], "method": "Plane-wave PAW DFT in our DFT code, with a smooth cutoff about 510 eV, Gaussian smearing of 0.05 eV, a dipole correction and a search for lower electronic states at each minimum and top. Structures, and every value that names no other method, are from r²SCAN+rVV10 on a shifted 2×2 k-mesh, at its own lattice constant. The values of HSE06+rVV10, rev-vdW-DF2, RPBE are single points at those structures, and not their own minima or saddles. HSE06's rVV10 has our DFT code's own fitted damping. RPBE has no dispersion. Each value under energies includes the change that r²SCAN+rVV10 gave on a shifted 4×4 k-mesh. The periodic cell is neutral, with one guest, and the sheet free-standing, with no substrate, metal film or field. Energies are static, with no zero-point or thermal terms, and with collinear spin and no spin–orbit coupling.", "search": "The learned potential PET-MAD-S 1.6 proposed the structures: it dropped the atom on up to ten spots of each face (or of one, where they're alike) and put it at 16 random places in the sheet, all within 2.3 Å of the defect's middle, and relaxed 12 ways through, of which 1 had its minima relaxed in DFT. The minima and tops given here were then relaxed in r²SCAN+rVV10, with every atom free and the cell fixed, the tops by a climbing elastic band. The atom was also dropped into the widest channel in r²SCAN+rVV10 itself. The path is the lowest over all those hops, which may be joined through copies by symmetry. Hops that looked far lower than the highest weren't climbed. No path was tried on which the atom stays behind in place of one of the sheet's, so a lower route may exist.", "lab_check": "The barriers are unchecked, as we found no measured one for a metal's passage through a known opening. Against related measurements, mostly on supported sheets or bulk crystals, r²SCAN+rVV10 missed two of our marks. Taking a top under the free atom's energy plus 0.3 eV as passable, it gave 4 of 5 reported outcomes (3 of them inferred with DFT's help), but not the only one that was blocked, Au at bilayer silica. For K on graphene it gave a binding 46% (0.46 eV) stronger, and a height just over 7% lower, than those on graphite, against marks of 25% and 7%. It met our marks on 6 bond lengths in graphene's holes (1.2% off on average; 4 are EXAFS fits of N-doped carbon powders) and on adatoms' sites and magnetism (5 of 6 right, but not Co's site).", "known_errors": "The search can miss a lower path or minimum. A second one, with other random starts and twice the effort, moved 5 of 58 random cases' barriers by over 0.1 eV: one down by 0.4 eV (53%), and four up by 8 to 14%. Another learned potential led DFT to a barrier over 0.1 eV lower in 2 of 27 (by 4 to 5%), and to such a deeper minimum in 1 of 28 (by 7% of its binding). Cells about twice as large moved 10 barriers by 0.05 eV on average (1.5% of their mean, but 45% of the smallest), and their binding energies by up to 7%, though the cases that depend most on the k-mesh weren't among them. In 4 cases VASP, on the same structures, differed by up to 0.02 eV in the barrier (at most 8%) and up to 0.13 eV in the binding energy (29% of that one).", "definitions": "A minimum counts if the guest has pulled none of the sheet's atoms from its place and lies within 3.1 Å of the defect's axis, or else only where no other was found. A landing is the lowest such one that an atom dropped from that side relaxed into, which can lie within the sheet, or at which the proposed paths stopped at over 0.5 Å from the middle on that side, if the way from there has the same top. A barrier is the path's top over that landing, so it leaves out the energy to get away again afterwards. The binding energy is the free atom's and the empty sheet's, less that of the deepest minimum that counts, which needn't lie on the path. A height is over the sheet's middle plane, as that lies about the atom. The solid metal is fcc Pd.", "empty_sheet": {"cell": "N3C68", "unstrained_lattice_constant_A": 2.455, "faces_are_alike": true, "widest_straight_channel_radius_to_the_nuclei_A": 1.5, "buckling_A": 0.37, "cell_moment_muB": {"r²SCAN+rVV10": 1.0, "HSE06+rVV10": 1.0, "rev-vdW-DF2": 0.68, "RPBE": 0.87}, "work_function_of_the_upper_face_eV": 4.62, "about": "This is the lowest form that was found from starts near the plain cut. One whose atoms have hopped to other sites could be lower.", "largest_move_as_the_opening_relaxed_A": 0.21}, "free_atom_moment_muB": {"r²SCAN+rVV10": 0.0, "HSE06+rVV10": 0.0, "rev-vdW-DF2": 0.0, "RPBE": 0.0}, "energies": {"barrier_from_above_eV": {"r²SCAN+rVV10": 2.87, "HSE06+rVV10": 3.07, "rev-vdW-DF2": 2.7, "RPBE": 2.93}, "binding_energy_eV": {"r²SCAN+rVV10": 2.97, "HSE06+rVV10": 2.59, "rev-vdW-DF2": 2.62, "RPBE": 1.76}, "top_over_the_free_atom_eV": {"r²SCAN+rVV10": -0.11, "HSE06+rVV10": 0.48, "rev-vdW-DF2": 0.08, "RPBE": 1.17}, "deepest_minimum_over_the_solid_metal_eV": {"r²SCAN+rVV10": 1.47}, "top_over_the_solid_metal_eV": {"r²SCAN+rVV10": 4.33}, "deepest_minimum_over_an_adatom_on_the_perfect_sheet_eV": {"r²SCAN+rVV10": -1.46, "HSE06+rVV10": -1.4, "rev-vdW-DF2": -1.31, "RPBE": -1.11}, "top_over_an_adatom_on_the_perfect_sheet_eV": {"r²SCAN+rVV10": 1.41, "HSE06+rVV10": 1.67, "rev-vdW-DF2": 1.39, "RPBE": 1.82}}, "agreement": {"barrier_from_above": "The 4 functionals span 0.37 eV (13% of r²SCAN+rVV10's value), and agree on the sign.", "binding_energy": "The 4 functionals span 1.21 eV (41% of r²SCAN+rVV10's value), and agree on the sign.", "top_over_the_free_atom": "The 4 functionals span 1.28 eV (1164% of r²SCAN+rVV10's value), and differ in sign."}, "rates": {"about": "log₁₀ of the passages a second of an atom at the upper landing, by Arrhenius's law with an assumed, and not calculated, attempt frequency of 10¹³ per second. It leaves out getting away on the far side, and the atom's leaving by easier ways.", "at_100_C": {"r²SCAN+rVV10": -25.8, "HSE06+rVV10": -28.5, "rev-vdW-DF2": -23.5, "RPBE": -26.6, "spread_in_decades": 5.0}, "at_400_C": {"r²SCAN+rVV10": -8.5, "HSE06+rVV10": -10.0, "rev-vdW-DF2": -7.2, "RPBE": -8.9, "spread_in_decades": 2.8}}, "landing_from_above": {"height_A": 1.62, "nearest_neighbours_A": {"N": [2.09, 2.1, 2.31]}, "guest_hirshfeld_moment_muB": 0.66, "guest_bader_charge_e": 0.54, "largest_move_of_a_sheet_atom_A": 0.38, "cell_moment_muB": {"r²SCAN+rVV10": 1.0, "HSE06+rVV10": 1.0, "rev-vdW-DF2": 1.0, "RPBE": 1.0}, "work_function_of_the_upper_face_eV": 3.93}, "top_of_the_path": {"height_A": -0.01, "nearest_neighbours_A": {"N": [1.87, 1.87, 1.9], "C": [2.26, 2.26]}, "guest_hirshfeld_moment_muB": 0.13, "guest_bader_charge_e": 0.73, "largest_move_of_a_sheet_atom_A": 1.03, "cell_moment_muB": {"r²SCAN+rVV10": 1.0, "HSE06+rVV10": 1.0, "rev-vdW-DF2": 0.79, "RPBE": 0.89}, "about_the_moments": "On the finer k-mesh r²SCAN+rVV10 gives the cell 0.74 μB, so these moments, and the splitting of any levels, come partly from the coarser one.", "work_function_of_the_upper_face_eV": 4.09, "energy_of_bending_the_sheet_alone_eV": 2.96}, "path": {"about": "From above to below, in r²SCAN+rVV10, without the finer mesh. Energies count from the landing from above, and the images' include the smearing's entropy.", "steps": [{"minimum_eV": 0.0, "height_A": 1.62, "nearest_neighbours_A": {"N": [2.09, 2.1, 2.31]}}, {"hop": "climbed", "top_eV": 2.89, "images_height_A": [1.62, 1.6, 1.43, 0.86, -0.01, -1.15, -1.56, -1.62], "images_eV": [0.0, 0.01, 0.41, 1.94, 2.89, 1.1, 0.12, 0.0], "images_cell_moment_muB": [1.0, 1.0, 1.0, 1.0, 1.0, 1.0, 1.0, 1.0]}, {"minimum_eV": 0.0, "height_A": -1.62, "nearest_neighbours_A": {"N": [2.09, 2.1, 2.31]}}], "crosses_this_far_from_the_axis_A": 0.3}, "structures": {"about": "Cartesian positions in Å, from r²SCAN+rVV10, of the guest and of 24 of the sheet's atoms about its way.", "cell": [[14.728, 0.0, 0.0], [-7.364, 12.755, 0.0], [0.0, 0.0, 14.0]], "empty": ["N 1.30 -0.75 -0.04", "C -1.17 2.14 -0.05", "N -0.01 1.50 -0.17", "C -1.22 3.56 -0.01", "C 1.27 -2.08 0.02", "C 2.47 -2.84 0.02", "C 2.44 -0.06 -0.05", "C 3.70 -0.72 -0.03", "C 1.16 2.13 -0.10", "C 2.41 1.39 -0.09", "C 0.00 4.27 -0.02", "C 1.22 3.56 -0.03", "C 3.70 -2.13 0.00", "C 3.64 2.10 -0.06", "C -3.69 -0.72 0.01", "C -3.69 -2.13 0.02", "C -2.47 -2.83 0.03", "C -2.44 -0.05 0.07", "N -1.30 -0.74 0.20", "C -3.65 2.10 0.01", "C -2.41 1.39 0.01", "C 0.00 -4.20 0.05", "C -1.26 -2.08 0.10", "C 0.00 -2.78 0.07"], "landing_from_above": ["Pd 0.00 0.01 1.75", "N 1.33 -0.77 0.34", "C -1.18 2.15 0.00", "N 0.00 1.50 -0.01", "C -1.22 3.56 -0.02", "C 1.27 -2.11 0.21", "C 2.47 -2.84 0.05", "C 2.45 -0.04 0.13", "C 3.69 -0.72 0.01", "C 1.18 2.15 0.01", "C 2.41 1.40 0.05", "C 0.00 4.27 -0.04", "C 1.22 3.56 -0.02", "C 3.69 -2.13 0.01", "C 3.65 2.11 0.00", "C -3.69 -0.72 0.01", "C -3.69 -2.13 0.01", "C -2.47 -2.84 0.05", "C -2.45 -0.04 0.13", "N -1.33 -0.77 0.33", "C -3.65 2.11 0.00", "C -2.41 1.40 0.05", "C 0.00 -4.22 0.10", "C -1.27 -2.11 0.21", "C 0.00 -2.80 0.21"], "top_of_the_path": ["Pd 0.30 0.17 -0.02", "N 1.47 -0.90 0.97", "C -1.24 2.24 -0.63", "N -0.04 1.73 -0.99", "C -1.26 3.62 -0.39", "C 1.32 -2.19 0.62", "C 2.51 -2.90 0.39", "C 2.50 -0.08 0.42", "C 3.73 -0.74 0.25", "C 1.18 2.21 -0.42", "C 2.36 1.37 0.00", "C -0.01 4.31 -0.31", "C 1.22 3.60 -0.25", "C 3.72 -2.16 0.31", "C 3.62 2.09 0.00", "C -3.69 -0.71 -0.15", "C -3.68 -2.13 0.00", "C -2.46 -2.84 0.14", "C -2.46 -0.03 -0.23", "N -1.35 -0.78 -0.02", "C -3.67 2.12 -0.31", "C -2.42 1.42 -0.44", "C 0.00 -4.24 0.31", "C -1.26 -2.11 0.22", "C 0.02 -2.81 0.43"]}, "run_times": ["relaxation with r²SCAN+rVV10 in our DFT code (2 atoms): 4 s on 8 vCPUs (AMD EPYC).", "starting structures, relaxed by the learned potential PET-MAD-S 1.6 (71 atoms): 63 s on 4 vCPUs (AMD EPYC).", "r²SCAN+rVV10 relaxations in our DFT code, with searches for lower electronic states, 7 runs (71 to 72 atoms): 142 to 316 s each on 16 vCPUs (AMD EPYC).", "a search for resting places and paths, by the learned potential PET-MAD-S 1.6 (72 atoms): 347 s on 8 vCPUs (Intel Xeon).", "r²SCAN+rVV10 climbing elastic band in our DFT code, with a search for lower electronic states at its top (72 atoms): 1,077 s on 16 vCPUs (AMD EPYC).", "single points in our DFT code, with searches for lower electronic states, by r²SCAN+rVV10, rev-vdW-DF2, RPBE, 4 runs (1 to 72 atoms): 225 to 305 s each on 16 vCPUs (AMD EPYC).", "HSE06+rVV10 single point in our DFT code, started from r²SCAN+rVV10's, with searches for lower electronic states, 4 runs (1 to 72 atoms): 22 to 43 s each on one H200.", "single points in our DFT code, with searches for lower electronic states, by r²SCAN+rVV10 (71 atoms): 132 s on 16 vCPUs (AMD EPYC).", "r²SCAN+rVV10 relaxation of the solid metal in our DFT code (1 atoms): 19 s on 8 vCPUs (AMD EPYC)."]}